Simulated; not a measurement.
{"formula": "Na3IrF6", "space_group": "P2_1/c", "property": "spin–orbit splittings at the band edges", "method": {"name": "r²SCAN with spin–orbit coupling", "program": "dft", "known_error": "In our tests on 11 semiconductors with no atom heavier than tellurium, r²SCAN's split-off energies were typically 5% under the measured ones (in Carrier and Wei, arXiv:cond-mat/0403409), while its gaps are usually too narrow, and its spin splittings have had only one test against measurement (Sakano et al., arXiv:1205.3005)."}, "notes": ["The bands, and so the gap, were made self-consistent with spin–orbit coupling, with no atom moved.", "The crystal has an inversion, which with time reversal keeps every level twofold, so no band's spins are split.", "Coordinates of k are in the reciprocal axes of the conventional cell.", "The remaining notes are on the crystal's structure and ground state.", "In our tests on compounds of Rh, Ir, Pd, Pt or Au with oxygen or a halogen, the gap in r²SCAN was typically 30 to 50% narrower than HSE06's, which may itself be too wide.", "With spin–orbit coupling a gap in r²SCAN is usually too narrow, so it needn't be nearer the real one than the gap without."], "caution": "Some of these results are doubtful; see the notes after them.", "values": {"r²SCAN_gap_without_the_coupling_eV": 3.11, "r²SCAN_gap_with_the_coupling_eV": 2.82, "valence_top_at": "near k = (0, 0.25, 0)", "conduction_bottom_at": "Γ", "valence_spin_splitting_meV": 0, "valence_spin_splitting_coefficient_α_eV_Å": 0, "conduction_spin_splitting_meV": 0, "conduction_spin_splitting_coefficient_α_eV_Å": 0}, "structure": {"cell": {"a": 5.51, "b": 5.787, "c": 9.607, "beta": 124.2}, "sites": [["Na", "2a", 0, 0, 0], ["Na", "4e", 0.2221, 0.0655, 0.7434], ["Ir", "2d", 0.5, 0, 0.5], ["F", "4e", 0.1428, 0.1814, 0.4413], ["F", "4e", 0.249, 0.7126, 0.4235], ["F", "4e", 0.3971, 0.0652, 0.2663]], "relaxed_in": "r²SCAN", "starting_structure": "a guess, made by putting other elements into another crystal's structure, and relaxing or resizing it with learned potentials"}, "ground_state": {"method": "r²SCAN", "program": "dft", "energy_above_hull_meV_per_atom": 4, "magnetic_order": "none"}, "notes_on_the_results": {"notes": ["Without the coupling, the valence edge at Γ has three levels within 87 meV. With it, the second pair of levels there lies 43 meV lower than the first, and the third 722 meV lower. The closest fit to one threefold level has a split-off energy of 697 meV. That doesn't count as a value, since without the coupling another level lies only 14 meV beyond them, and may be among those pairs.", "Without the coupling, the conduction edge isn't a threefold level that lies clear of the other bands, so it gets no split-off energy."]}, "run_times": {"this_property": ["r²SCAN+SOC single point with band energies (20 atoms, 36 k-points, with a search for the band edges over many further k-points): 11 s on 16 vCPUs (AMD EPYC)."]}}